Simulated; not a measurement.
{"formula": "Sr2Pd4AgGa3", "space_group": "P-4m2", "property": "electric field gradients and quadrupole couplings", "method": {"name": "r²SCAN", "program": "our DFT code", "known_error": "In our tests on 74 crystals, 83 quadrupole couplings of various elements lay typically 10% from the measured ones, and within 25% four times in five, though small ones can be far off."}, "notes": ["The gradients are for atoms at rest. Vzz is the tensor's principal value of largest size. A coupling is the size of eQVzz/h, for the isotope's tabulated quadrupole moment Q (Stone, IAEA, INDC(NDS)-0833, 2021). A site's number counts its element's sites in the structure's order."], "caution": "Some of these results are doubtful; see the notes after them.", "structure": {"cell": {"a": 4.415, "c": 10.394}, "sites": [["Sr", "2g", 0, 0.5, 0.2489], ["Pd", "1a", 0, 0, 0], ["Pd", "1b", 0.5, 0.5, 0], ["Pd", "2g", 0, 0.5, 0.6437], ["Ag", "1c", 0.5, 0.5, 0.5], ["Ga", "1d", 0, 0, 0.5], ["Ga", "2g", 0, 0.5, 0.8823]], "relaxed_in": "r²SCAN", "starting_structure": "a calculated one from the Alexandria database"}, "values": {"sites": {"Sr": {"Vzz_1e21_V_per_m2": 1.28, "asymmetry": 0.94, "isotope": "87Sr", "quadrupole_coupling_size_MHz": 9.47, "highest_NQR_line_MHz": 1.46}, "Pd1": {"Vzz_1e21_V_per_m2": 6.6, "asymmetry": 0.0, "isotope": "105Pd", "quadrupole_coupling_size_MHz": 105, "highest_NQR_line_MHz": 31.6}, "Pd2": {"Vzz_1e21_V_per_m2": 7.25, "asymmetry": 0.0, "isotope": "105Pd", "quadrupole_coupling_size_MHz": 116, "highest_NQR_line_MHz": 34.7}, "Pd3": {"Vzz_1e21_V_per_m2": -3.92, "asymmetry": 0.65, "isotope": "105Pd", "quadrupole_coupling_size_MHz": 62.5, "highest_NQR_line_MHz": 17.5}, "Ag": {"Vzz_1e21_V_per_m2": 3.64, "asymmetry": 0.0}, "Ga1": {"Vzz_1e21_V_per_m2": -1.18, "asymmetry": 0.0, "Vzz_axis": "along c", "isotope": "69Ga", "quadrupole_coupling_size_MHz": 4.88, "highest_NQR_line_MHz": 2.44}, "Ga2": {"Vzz_1e21_V_per_m2": -4.17, "asymmetry": 0.09, "Vzz_axis": "along c (towards a neighbouring Pd)", "isotope": "69Ga", "quadrupole_coupling_size_MHz": 17.2, "highest_NQR_line_MHz": 8.63}}}, "ground_state": {"method": "r²SCAN", "program": "our DFT code", "energy_above_hull_meV_per_atom": 63, "magnetic_order": "none"}, "notes_on_the_results": {"notes": ["By Löwdin's projections, Ga1's p orbital along the axis of Vzz holds 0.72 electrons, and the two across it 0.74 each on average; Ga2's p orbital along the axis of Vzz holds 0.81 electrons, and the two across it 0.71 each on average. These counts move charge from anions to cations, so they compare only between sites with like neighbours, and to about 0.03 electron. In our tests an imbalance of under 0.2 electron followed the gradient poorly.", "The gradient at Pd1, Pd2 and Pd3 is what is left of large parts that cancel. In our repeats of gradients over 0.3 × 10²¹ V/m² that passed our other checks, our DFT code's and VASP's sizes differed by over a quarter at 3 of 36 sites of Pd and 12 of 55 of Pt.", "At Sr, Pd1, Pd2, Pd3 and Ag, a coarser mesh of k-points may change the gradient by up to a quarter, or by 0.04 × 10²¹ V/m² where it is small.", "Where the asymmetry is near 1, Vzz's sign and axis say little."]}, "run_times": {"this_property": ["Our DFT code, r²SCAN single point with electric field gradients, 2 runs (10 atoms): 20 s (968 k-points) and 38 s (1,960 k-points) on 16 vCPUs.", "Our DFT code, r²SCAN single point (10 atoms, 432 k-points): 41 s on 4 vCPUs (AMD EPYC).", "Together these used 18 vCPU-minutes."]}}